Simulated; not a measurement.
{"formula": "La3TiSb5", "space_group": "P6_3/mcm", "property": "surface energy and work function", "of": {"face": "(1 0 -1 1)", "termination": "half a plane of TiSb2, with La at 0.66 Å beneath it as cut"}, "method": {"name": "r²SCAN+rVV10 on a slab", "program": "dft", "known_error": "In our r²SCAN tests, work functions were 0.2 eV too low on average and up to 0.7 (37 faces of 16 crystals), and five elements' mean surface energies within 21% of measurement; compounds' are untested."}, "notes": ["The surface stress is rough: in our test on one face of a metal, it went from 0.8 to 1.9 N/m with the mesh and the thickness.", "The cut leaves half of one plane on each side, and a face that ends in a whole plane can have very different values.", "The slab is bare and stoichiometric. A learned potential (PET-OMat) chose its cut and starting positions, from which r²SCAN+rVV10 relaxed it. A reconstruction may have been missed, and no other thickness was tried.", "The values leave out spin–orbit coupling."], "values": {"surface_energy_J_per_m2": 0.99, "work_function_eV": 4.14, "tensile_surface_stress_averaged_over_directions_N_per_m": 1.5, "outer_atoms_move_out_from_slab_middle_A": {"Sb": 0.07, "Ti": -0.32}}, "structure": {"cell": {"a": 9.566, "c": 6.278}, "sites": [["La", "6g", 0.3819, 0, 0.25], ["Ti", "2b", 0, 0, 0], ["Sb", "4d", "1/3", "2/3", 0], ["Sb", "6g", 0.7518, 0, 0.25]], "relaxed_in": "r²SCAN+rVV10", "starting_structure": "a calculated one from the Materials Project", "slab": {"atoms": 108, "thickness_A": 15.0, "surface_cell": {"a": 11.44, "b": 17.72, "gamma": 78.8}}}, "ground_state": {"method": "r²SCAN+rVV10", "program": "dft", "energy_above_hull_meV_per_atom": 0, "magnetic_order": "none"}, "notes_on_the_results": {"notes": ["Relaxing forms new Sb–Sb bonds of 2.95 Å in place of severed ones.", "The cut breaks 17.1 La–Sb (3.21 to 3.54 Å), 3.0 La–La (3.87 Å), 3.0 Ti–Sb (2.85 Å), 2.0 Sb–Sb (3.14 Å) and 1.0 Ti–Ti (3.14 Å) bonds per nm², for the two new faces together.", "Another cut of this face gives 1.02 J/m², as the mean of its two sides."]}, "run_times": {"this_property": ["The learned potential PET-OMat, first guess at the structure, which DFT may not use (18 atoms): 7 s on 4 vCPUs (AMD EPYC).", "The learned potential PET-OMat, screening and relaxations of candidate slabs, 4 runs: from 47 s (at most 112 atoms, 1 face) to 3.0 min (at most 112 atoms, 11 faces) on 16 vCPUs, summing to 7.2 min.", "r²SCAN+rVV10 relaxation in a fixed cell, 5 runs (cell with vacuum): from 53 s (36 atoms, 16 k-points, 7 steps) to 8.9 min (108 atoms, 12 k-points, 6 steps) on 16 vCPUs (AMD EPYC), summing to 21 min.", "r²SCAN+rVV10 single point, 10 runs: from 32 s (18 atoms, 396 k-points) to 6.9 min (108 atoms, 20 k-points, cell with vacuum) on 16 vCPUs (AMD EPYC), summing to 24 min.", "Together these used 14 vCPU-hours.", "These runs were for 5 cuts of its faces together."]}}